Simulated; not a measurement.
{"property": "formation energy and charge levels of a defect in a 2D semiconductor or insulator", "host": "monolayer PtSe₂ (1T)", "formula": "PtSe2", "defect": "C on a site of Se beside a vacancy on a site of Se in the same plane of atoms", "symbol": "C_Se–v_Se", "series": ["Atoms on a site of Se, beside a vacancy on a site of Se in the same plane of atoms, in monolayer PtSe₂, with what is put in changing", "Monolayers with C on the site of an anion beside a vacancy on the site of an anion in the same plane of atoms, with the host changing"], "method": "Plane-wave PAW DFT in our DFT code, on a free-standing monolayer that repeats only in its plane, with no symmetry and no vibrations. r²SCAN+rVV10 made 80 rough relaxations in a cell of 36 sites at one k-point, from different sites, remade bonds, random moves and net spins, and from the lowest neutral shapes among 120 relaxations in a learned potential. The search had no starts from the learned potential PET-MAD. In 3,051 other cases its starts gave a neutral form over 0.1 eV (4% of a typical gap) below the other first starts' in 1.0%, and such a form of another defect in 2.4%. That test covered only neutral states. r²SCAN+rVV10 relaxed the lowest few at each charge in the main cell of 75 sites at Γ, and HSE06, which has no dispersion here, relaxed the lowest few of those, and each charge's shape at the next. r²SCAN+rVV10 also tried HSE06's lowest. rev-vdW-DF2 relaxed only r²SCAN+rVV10's lowest, or failing that HSE06's. Each of these three functionals has its own lattice, which is held. Forces were brought under 0.025 eV/Å. The charges from −2 to +2 were tried. The screened hybrid is a single point on HSE06's structure. It is r²SCAN with a share of exact exchange that follows the sheet's calculated screening, from 6% at short range to 100% at long range. Spin–orbit coupling is only in the values that name it, which are single points with any moment along the normal. Each listed charge's lowest state in the main cell was tested by our DFT code's search for lower electronic states. A charged cell is corrected to a lone defect by our own form of the dielectric-slab correction (after Komsa and others, Phys. Rev. X 4, 031044), with r²SCAN+rVV10's static polarisabilities and the far atoms' potentials. The large cell has 192 sites.", "lab_check_and_known_error": "This kind missed its lab check for levels, sites and ionisation energies, and passed it for the type of doping. The levels were measured by tunnelling in Mo and W dichalcogenides on substrates, while these sheets are free, and are themselves uncertain by 0.1 to 0.35 eV. With spin–orbit shifts added, HSE06's one-electron levels missed 21 measured depths by 0.30 eV on average (14% of the gap, against a mark of 10%), mostly by being shallower, and ordered 87% of clearly different pairs rightly. Its charge transition levels missed 12 by 0.29 eV (15%), the screened hybrid's by 0.27 (14%), and both ordered only 55% rightly. HSE06 had the measured type of doping in 24 of 26 cases, and the site, shape or spin in 10 of 14, some of them measured on thicker crystals, and two hosts' ionisation energies missed by 3% on average. Before doubtful measurements were set aside those were 25 of 29, 10 of 15 and, for three hosts, 6%. No formation energy was checked against a measurement. In r²SCAN+rVV10, and mostly in Mo and W dichalcogenides, a cell about twice as large moved formation energies and levels by 0.02 eV on average (under 1% of the mean energy or gap), though a shallow carrier's can move by 0.2. In that functional VASP repeated 49 formation energies to 0.02 eV on average (0.7% of their mean size), and 99 levels to under 0.01 eV (0.3% of the gap). In 59 cases from across this kind, a search with three times the starts found an HSE06 state that was over 0.1 eV lower (4% of a typical gap) at 10 of 195 charges, by up to 0.85 eV, though at none in a Mo or W dichalcogenide.", "definitions": "A defect counts as named while its guests stay near their sites and no other atom leaves its own by most of a bond. Other defects of the same atoms, such as swaps, weren't searched in full. Charge transition levels are thermodynamic, between the lowest shapes and spins found at each charge, and include the weakly screened energy of charging a sheet in vacuum. Of the band gaps, only the screened hybrid's and G₀W₀'s have that energy too, so a level just beyond another method's edge (a negative depth) can be inside a free sheet's gap. The screened hybrid's depths can be a few tenths of an eV too large, as its gap is mostly wider than G₀W₀'s and lacks spin–orbit coupling. A substrate or a dielectric would narrow the gap, and make donors and acceptors shallower. A carrier spreads over the cell if its mean weight on the outer half of the atoms is over 60% of that on all. A charge that is only such a carrier isn't counted, and a method that doesn't hold a charge has no value for its levels. A defect that is positive at mid-gap acts as a donor, and one that is negative as an acceptor, while a neutral one may still be a deep trap. There two charges are given where a level lies within 0.1 eV, and a neutral defect's spread carrier counts as given up. The screening length is 2π times the in-plane polarisability. One-electron levels are Kohn–Sham eigenvalues above that method's valence band, aligned by the far atoms with no charge correction. They're among the ten bands on either side of the last filled one, less those that spread over the cell. Without spin or spin–orbit coupling each holds two electrons. HSE06's solid reservoirs have r²SCAN+rVV10's cells, which are scaled to its own minimum unless they hold layers, chains or molecules. In a limit that is rich in one of the host's elements, the monolayer sets the other's, and no further compound is considered. A method in which the monolayer is unstable against its elements has no such limits. Heights count from the bent sheet, and nearest atoms are in Å from the defect's middle, with z along the normal. Moments are Hirshfeld's. A small v is a vacancy.", "notes": ["HSE06 suits metals poorly, so its formation energies that rest on metallic Pt are less sure, though the levels don't rest on that. In HSE06, r²SCAN+rVV10 and rev-vdW-DF2 that metal has a cohesion of about 4.9, 6.1 and 5.9 eV an atom.", "C_Se–v_Se(-2) has opposed moments in HSE06, which favours them, so it may be a broken-symmetry stand-in for the true spin state. Its largest moment is 0.3 μB there, and 0.3 in r²SCAN+rVV10.", "C_Se–v_Se(-2) fits the model of its charge poorly, so its correction is less sure.", "In HSE06 the level to the charge +2 lies well inside the valence band, and isn't listed."], "host_values": {"lattice_constants_Å": {"HSE06": [3.692], "r²SCAN+rVV10": [3.684], "rev-vdW-DF2": [3.719]}, "bonds_in_HSE06_Å": {"Pt–Se": [2.5]}, "band_gap_eV": {"HSE06": 1.98, "screened hybrid": 2.47, "r²SCAN+rVV10": 1.57, "rev-vdW-DF2": 1.3, "r²SCAN+rVV10 with spin–orbit coupling": 1.4, "G₀W₀ from r²SCAN, on HSE06's structure": 2.35}, "valence_band_from_the_vacuum_eV": {"HSE06": -6.13, "screened hybrid": -6.44, "r²SCAN+rVV10": -5.95, "rev-vdW-DF2": -5.86, "r²SCAN+rVV10 with spin–orbit coupling": -5.75}, "static_screening_length_in_r²SCAN+rVV10_Å": 45.9, "formation_energy_eV_per_formula_unit": {"HSE06": -1.55, "r²SCAN+rVV10": -1.06, "rev-vdW-DF2": -0.88}}, "formation_energy_when_neutral_eV": {"caution": "Some of these results are doubtful; see the notes after them.", "from graphite and solid Se (P3_121)": {"HSE06": 6.21, "r²SCAN+rVV10": 5.93, "rev-vdW-DF2": 5.44, "r²SCAN+rVV10 in the large cell": 6.06}, "on the two limits": "They are lower bounds, since a guest's own compounds with the host's elements may form first, which can raise them by several eV.", "Pt-rich, with C from graphite": {"HSE06": 4.66, "r²SCAN+rVV10": 4.87, "rev-vdW-DF2": 4.56}, "Se-rich, with C from graphite": {"HSE06": 6.21, "r²SCAN+rVV10": 5.93, "rev-vdW-DF2": 5.44}, "notes_on_the_results": {"caution": ["The defect overlaps its images, so this value depends on the cell's size. In r²SCAN+rVV10 it moves by +0.22 eV from Γ to the zone's boundary."]}}, "energy_to_part_it_into_its_two_neutral_defects_eV": {"HSE06": -0.01, "r²SCAN+rVV10": -0.02, "rev-vdW-DF2": -0.02}, "charge_with_the_Fermi_level_at_mid_gap": {"HSE06": "0", "screened hybrid": "0", "r²SCAN+rVV10": "0", "rev-vdW-DF2": "0"}, "charges_stable_within_the_gap": {"HSE06": [1, 0, -1], "screened hybrid": [1, 0, -1]}, "charge_transition_levels": [{"transition": "(+1/0)", "from_the_vacuum_eV": {"HSE06": -5.82, "screened hybrid": -5.87, "r²SCAN+rVV10": -5.89, "rev-vdW-DF2": -5.88, "r²SCAN+rVV10 with spin–orbit coupling": -5.86, "r²SCAN+rVV10 in the large cell": -5.91}, "above_the_valence_band_eV": {"HSE06": 0.31, "screened hybrid": 0.57, "r²SCAN+rVV10": 0.06, "rev-vdW-DF2": -0.02, "r²SCAN+rVV10 with spin–orbit coupling": -0.11, "r²SCAN+rVV10 in the large cell": 0.04}, "below_the_conduction_band_eV": {"HSE06": 1.66, "screened hybrid": 1.9, "r²SCAN+rVV10": 1.51, "rev-vdW-DF2": 1.32, "r²SCAN+rVV10 with spin–orbit coupling": 1.5, "r²SCAN+rVV10 in the large cell": 1.54}}, {"transition": "(0/-1)", "from_the_vacuum_eV": {"HSE06": -4.75, "screened hybrid": -4.74, "r²SCAN+rVV10": -4.64, "rev-vdW-DF2": -4.62, "r²SCAN+rVV10 with spin–orbit coupling": -4.62, "r²SCAN+rVV10 in the large cell": -4.63}, "above_the_valence_band_eV": {"HSE06": 1.38, "screened hybrid": 1.7, "r²SCAN+rVV10": 1.31, "rev-vdW-DF2": 1.24, "r²SCAN+rVV10 with spin–orbit coupling": 1.13, "r²SCAN+rVV10 in the large cell": 1.32}, "below_the_conduction_band_eV": {"HSE06": 0.6, "screened hybrid": 0.77, "r²SCAN+rVV10": 0.26, "rev-vdW-DF2": 0.06, "r²SCAN+rVV10 with spin–orbit coupling": 0.27, "r²SCAN+rVV10 in the large cell": 0.25}}, {"transition": "(-1/-2)", "from_the_vacuum_eV": {"HSE06": -3.81, "screened hybrid": -3.81, "r²SCAN+rVV10": -3.77, "rev-vdW-DF2": -3.86, "r²SCAN+rVV10 with spin–orbit coupling": -3.74, "r²SCAN+rVV10 in the large cell": -3.78}, "above_the_valence_band_eV": {"HSE06": 2.32, "screened hybrid": 2.63, "r²SCAN+rVV10": 2.18, "rev-vdW-DF2": 2.01, "r²SCAN+rVV10 with spin–orbit coupling": 2.01, "r²SCAN+rVV10 in the large cell": 2.17}, "below_the_conduction_band_eV": {"HSE06": -0.34, "screened hybrid": -0.16, "r²SCAN+rVV10": -0.61, "rev-vdW-DF2": -0.7, "r²SCAN+rVV10 with spin–orbit coupling": -0.62, "r²SCAN+rVV10 in the large cell": -0.6}}], "agreement_of_the_methods": "HSE06, r²SCAN+rVV10 and rev-vdW-DF2 agree on the sign of the formation energy from the elements, and span 0.77 eV, or 12% of the largest. HSE06, screened hybrid, r²SCAN+rVV10 and rev-vdW-DF2 agree on its charge at mid-gap. From the vacuum, the 4 functionals' (+1/0) levels span 0.07 eV, or 4% of HSE06's gap. From the vacuum, the 4 functionals' (0/-1) levels span 0.13 eV, or 7% of HSE06's gap. From the vacuum, the 4 functionals' (-1/-2) levels span 0.09 eV, or 5% of HSE06's gap.", "states": [{"charge": 1, "method": "HSE06", "net_spin_μB": 1, "structure": "One C lies 0.93 Å inwards from a site of Se, with 3 Pt at 2.01 and 2.04 (×2) Å. A site of Se is empty, and around it Pt–Pt is 3.63 (×2) and 3.88 Å, against 3.69 Å in the perfect sheet. The two sites are 3.69 Å apart, in one plane of atoms. The sheet bends by 0.2 Å across the cell.", "largest_moments_μB": ["Pt 0.16", "Se 0.14", "Se 0.12", "Pt 0.11", "Se 0.06", "Se 0.06"], "Bader_charges_e": ["C -0.26"], "one_electron_levels_in_the_gap_eV": {"HSE06": ["0.28: up, filled, 65% on Se, 32% on Pt", "1.17: up, empty, 55% on Se, 43% on Pt", "1.44: up, empty, 56% on Se, 43% on Pt", "1.94: up, empty, 49% on Se, 36% on Pt, 15% on C", "0.80: down, empty, 61% on Se, 37% on Pt", "1.51: down, empty, 54% on Se, 44% on Pt", "1.70: down, empty, 56% on Se, 42% on Pt"], "r²SCAN+rVV10 with spin–orbit coupling": ["0.05: filled", "0.24: empty", "0.66: empty", "0.85: empty", "0.92: empty", "1.08: empty", "1.34 (×2): empty"]}, "charge_correction_eV": 0.72, "nearest_atoms": ["C 0.93 -1.61 0.20", "Pt -0.75 -0.62 -0.27", "Pt 2.65 -0.60 -0.23", "Pt 0.92 -3.60 -0.26", "Pt -2.76 2.69 -0.09", "Pt 0.87 2.64 -0.19", "Se 2.83 -2.69 -1.59", "Se -1.01 -2.70 -1.57", "Se 0.93 0.60 -1.60", "Se -2.75 0.58 -1.34", "Se -0.96 3.76 -1.40", "Se -2.59 -1.55 1.17", "Se 2.61 1.49 1.16", "Se 4.48 -1.60 1.17", "Se 0.87 4.69 1.22", "Se -0.85 -4.69 1.16", "Se 2.69 -4.68 1.14", "Se -4.53 1.61 1.29", "Se -2.75 4.78 1.27"]}, {"charge": 0, "method": "HSE06", "net_spin_μB": 0, "structure": "One C lies 0.92 Å inwards from a site of Se, with 3 Pt at 2.00, 2.04 and 2.06 Å. A site of Se is empty, and around it Pt–Pt is 3.58 (×2) and 3.79 Å, against 3.69 Å in the perfect sheet. The two sites are 3.70 Å apart, in one plane of atoms. The sheet bends by 0.2 Å across the cell.", "Bader_charges_e": ["C -0.27"], "one_electron_levels_in_the_gap_eV": {"HSE06": ["0.49: filled, 62% on Se, 36% on Pt", "1.47: empty, 54% on Se, 44% on Pt", "1.67: empty, 56% on Se, 43% on Pt"], "r²SCAN+rVV10 with spin–orbit coupling": ["0.22 (×2): filled", "0.91 (×2): empty", "1.13 (×2): empty"]}, "nearest_atoms": ["C 0.92 -1.59 0.21", "Pt -0.76 -0.60 -0.25", "Pt 2.65 -0.62 -0.25", "Pt 0.92 -3.59 -0.25", "Pt -2.71 2.65 -0.11", "Pt 0.86 2.60 -0.19", "Se 0.92 0.58 -1.60", "Se -1.00 -2.72 -1.57", "Se 2.83 -2.71 -1.60", "Se -2.74 0.55 -1.39", "Se -0.94 3.73 -1.43", "Se 2.61 1.46 1.16", "Se -2.60 -1.56 1.19", "Se -0.84 -4.69 1.18", "Se 0.87 4.67 1.22", "Se 4.49 -1.62 1.15", "Se 2.71 -4.69 1.14", "Se -4.49 1.58 1.27", "Se -2.72 4.74 1.25"], "next_states_found": [{"higher_by_eV": {"HSE06": 0.25}, "net_spin_μB": 2, "structure": "One C lies 0.95 Å inwards and 0.05 Å sideways from a site of Se, with 3 Pt at 1.97 and 2.04 (×2) Å. A site of Se is empty, and around it Pt–Pt is 3.62, 3.70 and 3.92 Å, against 3.69 Å in the perfect sheet. The two sites are 3.68 Å apart, in one plane of atoms. The sheet bends by 0.2 Å across the cell."}]}, {"charge": -1, "method": "HSE06", "net_spin_μB": 1, "structure": "One C lies 0.94 Å inwards from a site of Se, with 3 Pt at 1.97 and 2.04 (×2) Å. A site of Se is empty, and around it Pt–Pt is 3.62, 3.66 and 3.89 Å, against 3.69 Å in the perfect sheet. The two sites are 3.70 Å apart, in one plane of atoms. The sheet bends by 0.2 Å across the cell.", "largest_moments_μB": ["Pt 0.34", "Se 0.34", "Se 0.34", "Pt 0.34", "Pt -0.27", "Se -0.27"], "Bader_charges_e": ["C -0.27"], "one_electron_levels_in_the_gap_eV": {"HSE06": ["0.29: up, filled, 66% on Se, 29% on Pt", "0.67: up, filled, 62% on Se, 37% on Pt", "1.84: up, empty, 56% on Se, 44% on Pt", "0.05: down, filled, 73% on Se, 20% on Pt, 7% on C", "0.54: down, filled, 64% on Se, 35% on Pt", "1.66: down, empty, 52% on Se, 44% on Pt"], "r²SCAN+rVV10 with spin–orbit coupling": ["0.05 (×2): filled", "0.23: filled", "0.41: filled", "0.67: filled", "1.10: empty", "1.20: empty", "1.31: empty"]}, "charge_correction_eV": 0.73, "nearest_atoms": ["C 0.92 -1.61 0.19", "Pt -0.73 -0.64 -0.23", "Pt 0.93 -3.60 -0.27", "Pt 2.65 -0.61 -0.24", "Pt -2.73 2.69 -0.07", "Pt 0.89 2.65 -0.17", "Se 0.91 0.61 -1.55", "Se 2.84 -2.70 -1.60", "Se -1.00 -2.83 -1.64", "Se -2.71 0.57 -1.32", "Se -0.94 3.74 -1.37", "Se 2.63 1.48 1.16", "Se -2.60 -1.58 1.18", "Se -0.84 -4.68 1.16", "Se 2.72 -4.67 1.14", "Se 4.50 -1.61 1.15", "Se 0.88 4.72 1.23", "Se -4.52 1.62 1.27", "Se -2.75 4.79 1.24"], "next_states_found": [{"higher_by_eV": {"HSE06": 0.22}, "net_spin_μB": 3, "structure": "One C lies 0.94 Å inwards from a site of Se, with 3 Pt at 1.97 and 2.04 (×2) Å. A site of Se is empty, and around it Pt–Pt is 3.67, 3.71 and 3.92 Å, against 3.69 Å in the perfect sheet. The two sites are 3.69 Å apart, in one plane of atoms. The sheet bends by 0.2 Å across the cell."}]}, {"charge": -2, "method": "HSE06", "net_spin_μB": 0, "structure": "One C lies 0.95 Å inwards and 0.07 Å sideways from a site of Se, with 3 Pt at 1.92, 2.04 and 2.07 Å. A site of Se is empty, and around it Pt–Pt is 3.63 (×2) and 3.84 Å, against 3.69 Å in the perfect sheet. The two sites are 3.70 Å apart, in one plane of atoms. Of the host's atoms, these have drawn apart: Pt–Se from 2.50 to 3.10 Å. The sheet bends by 0.2 Å across the cell.", "largest_moments_μB": ["Pt -0.35", "Pt 0.35", "Se -0.34", "Se 0.33"], "Bader_charges_e": ["C -0.26"], "one_electron_levels_in_the_gap_eV": {"HSE06": ["0.20 (×2): up, filled, 65% on Se, 26% on Pt, 9% on C", "0.48: up, filled, 69% on Se, 31% on Pt", "0.81: up, filled, 67% on Se, 33% on Pt", "1.86: up, empty, 55% on Se, 44% on Pt", "0.14: down, filled, 67% on Se, 26% on Pt, 7% on C", "0.21: down, filled, 66% on Se, 26% on Pt, 8% on C", "0.50: down, filled, 66% on Se, 31% on Pt", "0.78: down, filled, 69% on Se, 30% on Pt", "1.89: down, empty, 55% on Se, 44% on Pt"], "r²SCAN+rVV10 with spin–orbit coupling": ["0.09 (×2): filled", "0.17 (×2): filled", "0.40: filled", "0.47: filled", "0.71: filled", "0.75: filled", "1.25: empty", "1.30: empty"]}, "charge_correction_eV": 2.98, "nearest_atoms": ["C 0.89 -1.61 0.17", "Pt -0.71 -0.59 -0.13", "Pt 0.95 -3.60 -0.31", "Pt 2.65 -0.62 -0.26", "Pt -2.71 2.69 -0.06", "Pt 0.92 2.67 -0.16", "Se 0.90 0.62 -1.53", "Se 2.85 -2.69 -1.63", "Se -0.97 -3.17 -1.83", "Se -2.66 0.57 -1.28", "Se -0.92 3.75 -1.36", "Se 2.66 1.48 1.13", "Se -2.56 -1.63 1.15", "Se -0.81 -4.67 1.12", "Se 2.76 -4.66 1.13", "Se 4.52 -1.62 1.12", "Se -4.49 1.60 1.28", "Se 0.92 4.73 1.23", "Se -2.72 4.79 1.26"], "next_states_found": [{"higher_by_eV": {"HSE06": 0.08}, "net_spin_μB": 2, "structure": "One C lies 0.95 Å inwards and 0.05 Å sideways from a site of Se, with 3 Pt at 1.93 and 2.05 (×2) Å. A site of Se is empty, and around it Pt–Pt is 3.64, 3.66 and 3.85 Å, against 3.69 Å in the perfect sheet. The two sites are 3.69 Å apart, in one plane of atoms. Of the host's atoms, these have drawn apart: Pt–Se from 2.50 to 2.98 Å. The sheet bends by 0.2 Å across the cell."}]}], "lowest_neutral_shapes_of_the_search": [{"method": "r²SCAN+rVV10, roughly, in the small cell", "above_the_lowest_eV": 0.0, "net_spin_μB": 0, "structure": "One C lies 0.88 Å inwards from a site of Se, with 3 Pt at 2.01 and 2.04 (×2) Å. A site of Se is empty, and around it Pt–Pt is 3.59 (×2) and 3.79 Å, against 3.68 Å in the perfect sheet. The two sites are 3.68 Å apart, in one plane of atoms."}, {"method": "r²SCAN+rVV10, roughly, in the small cell", "above_the_lowest_eV": 1.44, "net_spin_μB": 0, "structure": "One C lies 1.59 Å inwards and 1.38 Å sideways from a site of Se, with 2 Pt at 1.88 and 1.95 Å and 1 Se at 1.94 Å. From it, that site's other neighbours are 1 Pt at 3.48 Å. A site of Se is empty, and around it Pt–Pt is 3.36, 3.44 and 3.55 Å, against 3.68 Å in the perfect sheet. The two sites are 3.68 Å apart, in one plane of atoms. Of the host's atoms, these have drawn apart: Pt–Se from 2.51 to 3.35 Å. The sheet bends by 0.2 Å across the cell."}, {"method": "r²SCAN+rVV10, roughly, in the small cell", "above_the_lowest_eV": 1.66, "net_spin_μB": 0, "structure": "One Se lies 0.36 Å outwards and 1.14 Å sideways from a site of Se, with 1 C at 1.90 Å and 2 Pt at 2.54 Å. From it, that site's other neighbours are 1 Pt at 3.71 Å. One C lies 0.34 Å inwards and 1.16 Å sideways from a site of Se, with 1 Se at 1.90 Å and 2 Pt at 2.00 and 2.03 Å. From it, that site's other neighbours are 1 Pt at 3.51 Å. A site of Se is empty, and around it Pt–Pt is 3.39, 3.47 and 3.54 Å, against 3.68 Å in the perfect sheet."}], "run_times": ["r²SCAN+rVV10 single point in our DFT code (36 atoms): 16 s on 4 vCPUs (AMD EPYC).", "r²SCAN+rVV10 rough relaxations of the search, up to eight in turn, in our DFT code, 18 runs (35 atoms): 64 to 1,302 s each on 4 vCPUs (AMD EPYC 9755).", "relaxations with a learned potential, and not DFT (35 atoms): 2 s on one shared H100.", "r²SCAN+rVV10 single point in our DFT code, 7 runs (74 to 75 atoms): 33 to 154 s each on 16 vCPUs (AMD EPYC, AMD EPYC 9755, Intel Xeon 6975P-C).", "r²SCAN+rVV10 relaxation in our DFT code, 11 runs (74 atoms): 103 to 248 s each on 16 vCPUs (AMD EPYC 9755, Intel Xeon 6975P-C, Intel Xeon Platinum 8488C).", "HSE06 single point in our DFT code (75 atoms): 15 s on one H200.", "HSE06 relaxation in our DFT code, 16 runs (74 atoms): 13 to 27 s each on one H100.", "HSE06 search for a lower electronic state in our DFT code, 5 runs (74 atoms): 27 to 44 s each on one H100.", "r²SCAN+rVV10 search for a lower electronic state in our DFT code, 6 runs (74 atoms): 386 to 1,483 s each on 16 vCPUs (AMD EPYC 9755, Intel Xeon 6975P-C).", "screened hybrid single point in our DFT code (75 atoms): 23 s on one H200.", "screened hybrid single point with a search for a lower electronic state in our DFT code, 5 runs (74 atoms): 41 to 91 s each on one H100.", "rev-vdW-DF2 single point in our DFT code (75 atoms): 21 s on 16 vCPUs (AMD EPYC).", "rev-vdW-DF2 relaxation with a search for a lower electronic state in our DFT code, 5 runs (74 atoms): 70 to 272 s each on 16 vCPUs (AMD EPYC 9755, Intel Xeon 6975P-C).", "r²SCAN+rVV10 spin–orbit single point in our DFT code (75 atoms): 12 s on one H100.", "r²SCAN+rVV10 spin–orbit single point with a search for a lower electronic state in our DFT code, 5 runs (74 atoms): 19 to 37 s each on one H100.", "r²SCAN+rVV10 single point in our DFT code (192 atoms): 16 s on one H200.", "r²SCAN+rVV10 relaxation in our DFT code, 5 runs (191 atoms): 20 to 61 s each on one H100."]}